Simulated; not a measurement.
{"formula": "Mg3ZnO4", "space_group": "P-43m", "property": "point defect", "of": {"defect": "Al on Zn's site"}, "method": {"name": "HSE06 supercell at one k-point, with the atoms held where r²SCAN left them after a search in PBEsol, and corrected for its size", "program": "VASP 6.6.1, with our DFT code for the band gap and the permittivities, and pydefect 0.10.1 for the correction"}, "notes": ["Charges from +1 to −1 were calculated, in a supercell of 72 atoms whose images lie 10.2 Å apart. There, at one mean-value k-point, away from Γ, VASP relaxed nine defect structures with PBEsol, and then, with r²SCAN, the best at each charge that the defect held. A relaxation stops, often at its first step in the second functional, once it is predicted to gain under 4 meV more in the first or 8 meV in the second, and that gain is counted. One that runs out of steps may have up to 50 meV left. The size correction (after Kumagai and Oba) uses a static permittivity of 6.3.", "Only the nearest neighbours are listed, so longer bonds may be left out.", "The remaining notes are on the crystal's structure and ground state.", "The gap in r²SCAN is typically 20 to 30% too narrow, by our tests."], "caution": "Some of these results are doubtful; see the notes after them.", "structure": {"cell": {"a": 4.557}, "sites": [["Mg", "3c", 0, 0.5, 0.5], ["Zn", "1a", 0, 0, 0], ["O", "4e", 0.2518, 0.2518, 0.2518]], "relaxed_in": "r²SCAN", "starting_structure": "a calculated one from the Alexandria database"}, "values": {"host_band_gap_eV": 4.45, "stable_charges": [1, 0], "further_charges_may_be_stable": true, "transition_levels": [{"charges": "+1/0", "above_valence_band_eV": 4.33, "below_conduction_band_eV": 0.12, "kind": "shallow donor"}]}, "ground_state": {"method": "r²SCAN", "program": "our DFT code", "energy_above_hull_meV_per_atom": 107, "magnetic_order": "none"}, "notes_on_the_results": {"notes": ["VASP then ran HSE06 on two of the defect's structures and on the perfect cell, with the atoms held. Those are the states that were stable in r²SCAN or might become so, and the hybrid hasn't tested any other charge. The valence-band top is the perfect cell's highest level, moved by r²SCAN's step from its k-point to the true top, and the gap of 4.5 eV is HSE06's by our DFT code.", "As the Fermi level rises through the gap, the defect's charge goes from +1 to 0. (+1/0) is shallow: no deeper state of its electron was found, and a hydrogen-like model with a calculated band mass of 0.33 free-electron masses binds it by roughly 0.12 eV. No negative state was found to be stable in the gap.", "Counting from the valence-band top, the study from r²SCAN's energies, in the same gap, has (+1/0) shallow, about 0.12 eV from the conduction-band bottom by a hydrogen-like model.", "At a charge of +1, it has 4 O at 1.80 Å, where Zn had 4 O at 1.99 Å.", "In HSE06 some of the charge is in a band at a charge of 0, so that state is left out.", "At a charge of −1 the extra electrons spread widely from each of the search's usual starting structures that settled in PBEsol, whose conduction band lies too low. So three distorted starting structures were relaxed again at a k-point where that band lies 0.90 eV higher. None gave a settled structure with those electrons localised in the gap. A DX centre isn't ruled out.", "These further numbers aren't settled. A state at a charge of 0 isn't counted, since some of the charge is in a band. If it is counted, then by HSE06's own states, at +1 and 0, (+1/0) lies 0.23 eV inside the conduction band. The energy of so spread an electron depends on the cell. At its one k-point, the perfect crystal's lowest empty level lies 0.75 eV above the conduction-band bottom, and the electron gains up to 0.15 eV by exchange with itself.", "A shallow level's depth isn't the hybrid's own, since the model takes its mass and permittivity from the study in r²SCAN. HSE06 often makes so wide a gap too narrow, by a few tenths of an eV or, in the widest, by over 2 eV, so levels may lie further from one edge or both than is given, and one just inside the true gap may be missed.", "The remaining notes are on the crystal's structure and ground state.", "Another structure of this formula, one from the Materials Project in space group Pm-3m, lies 85 meV per atom below the crystal."], "on_the_method": {"known_error": "Twenty donors' levels were 0.13 eV from measured ones on average, but the eight deeper than 0.1 eV were 0.3 off and the worst 1.2."}}, "run_times": {"this_property": ["Our DFT code, r²SCAN single point (8 atoms, 5×5×5 k-mesh): 5 s on 4 vCPUs (AMD EPYC).", "Our DFT code, HSE06 single point with band energies (8 atoms, 54 k-points, bands at 1 k-point): 9 s on 16 vCPUs (AMD EPYC).", "Our DFT code, r²SCAN single point with band energies (8 atoms, 256 k-points, bands at 4 k-points): 7 s on 4 vCPUs (AMD EPYC).", "Our DFT code, r²SCAN DFPT Γ-point phonons, permittivity and Born charges with their ground state (8 atoms, 5×5×5 k-mesh, further k-points of its own for the field's response): 24 s on 4 vCPUs (AMD EPYC).", "pydefect, finite-size charge corrections, 9 runs: 2 to 3 s each on 4 vCPUs (AMD EPYC), summing to 21 s.", "Its runs, timed or not, include those on the perfect crystal, and the semilocal search for the defect's structures."]}}